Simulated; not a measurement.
{"formula": "Cu0.25Ag0.75AlS2", "space_group": "I-42d", "property": "random alloy", "of": {"alloy": "Cu1-xAgxAlS2", "x": 0.75}, "method": {"name": "r²SCAN on a special quasirandom cell of 128 atoms, at 0 K and without the entropy of mixing; the gap is HSE06's without spin–orbit coupling, self-consistent on one k-point, plus what a dense mesh adds in the end members, and with degenerate band edges averaged", "program": "The DFT code, and icet 4.0 for the arrangement", "known_error": "In our tests on 14 alloys of tetrahedral semiconductors, the gap (with spin–orbit coupling, where that was calculated) was on average 0.2 eV narrower than the measured one (mostly at low temperature); outside the nitrides the bowing was on average 0.1 eV off, and usually too small; and six alloys' interaction parameters lay on average 0.03 eV from those fitted to phase diagrams, usually above."}, "notes": ["The distances are means over each shared site's 4 nearest atoms.", "The formation energy is relative to fcc Ag, fcc Cu, fcc Al and orthorhombic S₈.", "Our list of phases has no other structure of this formula, so none was compared."], "values": {"band_gap_eV": 2.97, "band_gap_with_spin_orbit_eV": 2.96, "gap_type": "direct", "valence_top_at": "Γ", "conduction_bottom_at": "Γ", "bowing_at_this_x_eV": 1.02, "end_members_gaps_in_this_structure_eV": {"CuAlS2": 3.16, "AgAlS2": 3.16}, "mixing_energy_meV_per_atom": 10.5, "interaction_parameter_eV_per_shared_site": 0.224, "formation_energy_eV_per_atom": -0.917, "density_g_per_cm3": 3.81, "volume_Å3_per_atom": 20.47, "volume_above_vegards_law_percent": -0.1, "mean_nearest_neighbour_distances_Å": {"Cu–S": 2.36, "Ag–S": 2.55}}, "structure": {"cell": {"a": 5.601, "c": 10.441}, "sites": [[{"Cu": 0.25, "Ag": 0.75}, "4a", 0, 0, 0], ["Al", "4b", 0, 0, 0.5], ["S", "8d", 0.2856, 0.25, 0.125]], "relaxed_in": "r²SCAN", "starting_structure": "one between the relaxed CuAlS2 and AgAlS2, both begun in the structure of CuAlS2, which is a measured one from the Crystallography Open Database"}, "ground_state": {"method": "r²SCAN", "program": "dft", "energy_above_hull_meV_per_atom": 11}, "notes_on_the_results": {"notes": ["The structure is the supercell's average, in CuAlS2's symmetry, and the atoms lie up to 0.24 Å from its sites. A learned potential took the relaxation's first steps, and DFT finished it."]}, "run_times": {"this_property": ["r²SCAN single point, 7 runs (8 atoms): from 7 s (75 k-points, spin-polarised) to 10 s (245 k-points) on 4 vCPUs (AMD EPYC), summing to 57 s.", "r²SCAN relaxation, 3 runs (8 atoms): from 7 s (36 k-points, 5 steps) to 10 s (75 k-points, 4 steps) on 4 vCPUs (AMD EPYC), summing to 26 s.", "r²SCAN relaxation (128 atoms, 2×2×2 k-mesh, 4 steps): 81 s on 16 vCPUs (AMD EPYC).", "r²SCAN single point with band energies, 6 runs (8 atoms): from 6 s (75 k-points, bands at 11 k-points) to 11 s (75 k-points, bands at 61 k-points) on 4 vCPUs (AMD EPYC), summing to 45 s.", "r²SCAN single point with band energies (128 atoms, 1 k-point, bands at 9 k-points): 1.9 min on 16 vCPUs (AMD EPYC).", "The learned potential PET-MAD, first guess at the structure, which DFT may not use (8 atoms): 14 s on 4 vCPUs (AMD EPYC).", "The learned potential PET-MAD, relaxations of the shaken end members, with the choice of their supercell (128 atoms): 51 s on 4 vCPUs (Intel Xeon).", "HSE06 single point with band energies, 4 runs (8 atoms, bands at 4 k-points): from 13 s (75 k-points) to 21 s (16 k-points) on 16 vCPUs (AMD EPYC), summing to 68 s.", "icet and the learned potential PET-MAD, search for a special quasirandom structure, and its relaxation to start DFT from (128 atoms): 82 s on 4 vCPUs (Intel Xeon).", "r²SCAN+SOC single point with band energies, 2 runs (8 atoms, 16 k-points, bands at 4 k-points): 11 to 13 s each on 4 vCPUs (AMD EPYC).", "HSE06 single point with unfolded bands (128 atoms, 1 k-point, bands at 3 k-points): 31 min on 32 vCPUs (AMD EPYC).", "Together these used 18 vCPU-hours.", "Its runs, timed or not, include those on its pure end members."]}}